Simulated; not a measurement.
{"formula": "TiNbPdZn", "space_group": "P4mm", "property": "plasma frequency and Fermi velocity", "method": {"name": "r²SCAN", "program": "The DFT code and BoltzTraP2 26.3.1", "known_error": "In our tests on 28 metals, its plasma frequencies missed the measured ones by 13% in the median and were mostly too high, most of all in the magnets Fe and FeSn, at 1.7 and 2.6 times the measured."}, "notes": ["BoltzTraP2 interpolated the bands from 300 irreducible k-points. The sums over the Fermi surface are at 300 K, without spin–orbit coupling. The plasma frequency is Drude's, unscreened. All electrons are taken to have one mean free path λ, which isn't calculated. Correlations that make electrons heavier are left out.", "These are the figures of the magnetic order that is given, and can change much with that order."], "caution": "The crystal's structure or ground state is in some doubt; see the notes after the results.", "values": {"plasma_frequency_eV": 3.95, "rms_fermi_velocity_1e5_m_per_s": 3.44, "resistivity_times_mean_free_path_1e-16_ohm_m2": 12.7, "lowest_plasma_frequency_eV": 3.65, "highest_plasma_frequency_eV": 4.09, "resistivity_times_mean_free_path_along_best_axis_1e-16_ohm_m2": 10.9, "resistivity_times_mean_free_path_along_worst_axis_1e-16_ohm_m2": 19.1, "spin_polarisation_of_current_percent": 14}, "structure": {"cell": {"a": 2.821, "c": 7.947}, "sites": [["Ti", "1a", 0, 0, 0], ["Nb", "1b", 0.5, 0.5, 0.2797], ["Pd", "1b", 0.5, 0.5, 0.7602], ["Zn", "1a", 0, 0, 0.5404]], "relaxed_in": "r²SCAN", "starting_structure": "a calculated one from the Alexandria database"}, "ground_state": {"method": "r²SCAN", "program": "dft", "energy_above_hull_meV_per_atom": 81, "magnetic_order": "ferromagnetic", "kind_of_order_is_decided_in_this_method": false}, "notes_on_the_results": {"notes": ["The plasma frequency is 4.09 eV in the ab plane and 3.65 along c, with a root mean square of 3.95.", "The resistivity times λ is 10.9 × 10⁻¹⁶ Ω m² in the ab plane and 19.1 along c, with a harmonic mean of 12.7.", "The mean plasma frequency is 2.97 eV for the majority spin and 2.60 eV for the minority spin, which add in squares. In these sums the two spins have 0.52 and 0.28 states per eV and atom, with root-mean-square velocities of 3.21 and 3.85 × 10⁵ m/s. With one relaxation time, the current's spin polarisation is 14%, in favour of the majority spin.", "The remaining notes are on the crystal's structure and ground state.", "The magnetic order is undecided, since the lowest states are too close to rank with confidence. DFT often gives a metal weak moments that the real one lacks, so this one's may not be real."]}, "run_times": {"this_property": ["r²SCAN single point with band energies, 3 runs (4 atoms, 3,456 k-points, spin-polarised): from 17 s (bands at 320 k-points) to 21 s (bands at 300 k-points) on 16 vCPUs, summing to 57 s.", "BoltzTraP2, band interpolation and Boltzmann transport, 2 runs (4 atoms): 10 s (8 bands, 115 irreducible k-points) and 12 s (9 bands, 300 irreducible k-points) on 4 vCPUs (AMD EPYC).", "Together these used 17 vCPU-minutes."]}}